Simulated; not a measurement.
{"material": "TaN on ZnSe(001)", "family": "semiconductors under one contact", "design": {"semiconductor": "ZnSe", "face": "(001)", "contact": "TaN"}, "name": "TaN on ZnSe(001)", "semiconductor": "ZnSe", "semiconductor_face": "(001)", "contact": "TaN", "contact_structure": "rock salt", "contact_space_group": "Fm-3m", "spin": "none, so any magnetic order is left out", "terminating_element": null, "segregated_element": null, "method": "Periodic cells of alternating semiconductor and contact, each with two interfaces and its own orientation of the contact, which takes the strain. The learned potential PET-MAD chose each cell's endings and arrangement. Our DFT code then relaxed all but the semiconductor's middle in r²SCAN (PAW, 480 eV). A barrier joins r²SCAN's Fermi level to the bulk's HSE06 band edges through the electrostatic potential in that middle, with spin–orbit coupling in the valence edge. It and the interface energy are means of the cell's two interfaces. The interface energy is against the bulk semiconductor and a bulk supercell of the strained contact that is free to distort, at the chemical potentials given, which are in the middle of any range that is left free, and against the pure element for any added atoms. That supercell has the area in which the cell was searched, and is at least 8 Å thick. The interface energy with no reservoir has each cell at the potentials that favour it least, of those that the two crystals allow. A relaxation has settled once its forces are under 0.12 eV/Å and the next step promises under 0.03 eV, or once they are under 0.35 eV/Å and two steps have gained under 0.03 eV.", "check_against_measurements": {"summary": "The calculated electron barriers were compared with 84 published values, for cleanly laid metals and a few silicides on 16 semiconductors, and their difference between two semiconductors under one contact was 0.42 eV off (root mean square), or 0.38 eV without two partly finished cases. Diamond, SiC, GaN and ZnO were then set aside, as their barriers had been 0.6 to 1.2 eV off in separate checks of changing the contact, and on the other eleven it was 0.30 eV off, against 0.58 eV for predicting none, with barriers that were 0.16 eV too low on average, and nearly 0.4 eV on ZnS, ZnTe and CdTe. The difference between two contacts on one III–V crystal was worse than predicting none, and so was that between two nitrides or other such compounds on Si or Ge. On Ge, counting a later comparison, six of the seven contacts that were calculated under 0.35 eV measure 0.49 to 0.60. The ordered alloys, InAs, GaSb, AlSb, AlP, BP, BAs, BeTe, CdSe, the polar faces of CdS, compound contacts on any of these but Si and Ge, hole barriers, interface energies and the effect of changing the face are unchecked.", "properties": {"electron barrier": {"bar": "missed, with an error in a change of 0.42 eV, against a bar of 0.40 and 1.50 for predicting no change, once two partly finished cases are counted", "least_change_taken_as_resolved": "0.45 eV"}}, "failed": {"a barrier's change between two contacts on one III–V crystal": "an error in a change of 0.22 eV, against a bar of 0.40 and 0.17 for predicting no change", "a barrier's change between two nitrides or other such compounds on Si or Ge": "an error in a change of 0.36 eV, against a bar of 0.40 and 0.26 for predicting no change"}}, "notes": ["every interface is clean and at 0 K; the search lets the outer 3 to 4 Å of each crystal mix, which for a reactive metal can take up most or all of the contact, as that may be only 11 Å thick", "the search is short and can miss the lowest arrangement, and the barriers have no image lowering or band bending", "the k-mesh is shifted to leave out the zone's centre, so states at a band's very edge aren't sampled; a negative barrier means that the Fermi level lies in the band, and its size is rough", "VASP supplied the band edges' small steps from the k-mesh to the true extrema, and the spin–orbit shift"], "caution": "Some of these results are doubtful; see the notes after them.", "electron_barrier_eV": 1.29, "hole_barrier_eV": 1.0, "hse06_band_gap_eV": 2.29, "interface_energy_J_per_m2": 0.58, "interface_energy_with_no_reservoir_J_per_m2": 1.33, "values_are": "means over the cells", "cells_without_a_result": 0, "barrier_standard_error_eV": 0.14, "barrier_standard_error_is": "from the difference between a cell's two interfaces", "chemical_potentials_against_the_elements_eV": {"Zn": -0.85, "Se": -0.85, "Ta": -0.96, "N": -0.96}, "cells": [{"contact_face": "(111)", "contact_strains_percent": [5.2, 1.3], "area_angstrom2": 80.3, "formula": "N54Se40Ta49Zn37", "electron_barrier_eV": 1.22, "hole_barrier_eV": 1.07, "interface_energy_J_per_m2": 0.23, "rough_electron_barriers_at_the_semiconductors_upper_and_lower_faces_from_the_field_in_its_middle_eV": [0.98, 1.46], "k_mesh": [6, 2, 1], "largest_force_eV_per_angstrom": 0.095, "relaxation_settled": true, "thickest_mixed_layer_angstrom": 0.0, "contact_atoms": 103, "contact_atoms_over_3.6_angstrom_from_the_semiconductors": 77, "structure_from_the_learned_potential": {"lattice_angstrom": [[4.007, 4.007, 0.0], [-12.022, 8.015, 0.0], [3.633, -1.209, 37.727]], "species": ["Ta", "Ta", "Ta", "Ta", "Ta", "Ta", "Ta", "Ta", "Ta", "N", "N", "N", "N", "N", "N", "N", "N", "N", "Ta", "Ta", "Ta", "Se", "Se", "Se", "Se", "Se", "Zn", "Zn", "Zn", "Zn", "Zn", "Se", "Se", "Se", "Se", "Se", "Zn", "Zn", "Zn", "Zn", "Zn", "Se", "Se", "Se", "Se", "Se", "Zn", "Zn", "Zn", "Zn", "Zn", "Se", "Se", "Se", "Se", "Se", "Zn", "Zn", "Zn", "Zn", "Zn", "Se", "Se", "Se", "Se", "Se", "Zn", "Zn", "Zn", "Zn", "Zn", "Se", "Se", "Se", "Se", "Se", "Zn", "Zn", "Zn", "Zn", "Zn", "Se", "Se", "Se", "Se", "Se", "Zn", "Zn", "Zn", "Zn", "Zn", "Se", "Se", "Se", "Se", "Se", "Zn", "Zn", "Ta", "N", "N", "N", "N", "N", "N", "N", "N", "N", "Ta", "Ta", "Ta", "Ta", "Ta", "Ta", "Ta", "Ta", "Ta", "N", "N", "N", "N", "N", "N", "N", "N", "N", "Ta", "Ta", "Ta", "Ta", "Ta", "Ta", "Ta", "Ta", "Ta", "N", "N", "N", "N", "N", "N", "N", "N", "N", "Ta", "Ta", "Ta", "Ta", "Ta", "Ta", "Ta", "Ta", "Ta", "N", "N", "N", "N", "N", "N", "N", "N", "N", "Ta", "Ta", "Ta", "Ta", "Ta", "Ta", "Ta", "Ta", "Ta", "N", "N", "N", "N", "N", "N", "N", "N", "N"], "cartesian_positions_angstrom": [[-8.39, 6.187, -15.351], [0.069, 5.821, -15.405], [-7.434, 9.4, -15.211], [2.329, 3.569, -15.396], [-2.176, 8.058, -15.295], [-1.058, 2.421, -15.214], [-5.487, 6.919, -15.23], [-3.079, 4.855, -15.024], [-10.641, 8.555, -15.048], [-7.868, 11.157, -14.397], [-4.4, 3.583, -14.384], [-3.508, 6.705, -14.264], [0.94, 2.323, -14.233], [-1.248, 4.392, -14.168], [-8.824, 8.036, -14.188], [1.721, 5.202, -14.093], [-5.732, 8.82, -14.04], [-6.627, 5.66, -13.952], [0.366, 4.024, -13.106], [-3.997, 8.358, -13.084], [-7.287, 7.511, -13.035], [-7.888, 9.638, -11.455], [-4.121, 6.276, -11.388], [0.028, 5.899, -11.373], [-0.0, 2.045, -11.399], [-8.052, 5.989, -11.083], [-9.958, 9.92, -10.102], [-2.025, 6.024, -10.037], [-1.967, 2.023, -9.956], [-6.242, 9.996, -9.783], [-5.857, 6.082, -9.741], [2.049, 3.95, -8.606], [-2.029, 4.04, -8.55], [-5.974, 3.992, -8.508], [-10.056, 8.027, -8.496], [-6.015, 8.039, -8.346], [0.029, 4.001, -7.185], [3.959, 4.029, -7.094], [-3.976, 3.984, -7.081], [-3.946, 8.012, -7.046], [-8.075, 8.017, -7.038], [-0.006, 2.028, -5.684], [-8.014, 6.008, -5.644], [-8.025, 10.038, -5.656], [0.008, 5.979, -5.685], [-3.999, 5.995, -5.657], [-6.011, 10.018, -4.25], [-2.004, 6.011, -4.25], [-6.011, 6.011, -4.25], [2.004, 2.004, -4.25], [-2.004, 2.004, -4.25], [-10.018, 8.014, -2.834], [-2.004, 8.014, -2.834], [-6.011, 8.014, -2.834], [2.004, 4.007, -2.834], [-2.004, 4.007, -2.834], [-4.007, 8.014, -1.417], [0.0, 4.007, -1.417], [-4.007, 4.007, -1.417], [-8.014, 8.014, -1.417], [0.0, 0.0, -1.417], [-8.014, 6.011, 0.0], [0.0, 6.011, 0.0], [-4.007, 6.011, 0.0], [-8.014, 10.018, 0.0], [0.0, 2.004, 0.0], [-2.004, 6.011, 1.417], [2.004, 2.004, 1.417], [-2.004, 2.004, 1.417], [-6.011, 6.011, 1.417], [-6.011, 10.018, 1.417], [-2.004, 8.014, 2.834], [2.004, 4.007, 2.834], [-2.004, 4.007, 2.834], [-6.011, 8.014, 2.834], [-10.018, 8.014, 2.834], [0.0, 4.007, 4.25], [-8.014, 8.014, 4.25], [0.0, 0.0, 4.25], [-4.007, 4.007, 4.25], [-4.007, 8.014, 4.25], [-0.024, 6.006, 5.673], [-8.02, 10.016, 5.672], [-0.029, 2.013, 5.66], [-3.996, 6.004, 5.663], [-7.995, 6.014, 5.696], [-2.023, 5.957, 7.073], [-2.03, 1.939, 7.07], [-5.963, 6.139, 7.094], [-10.048, 10.12, 7.072], [-6.013, 9.951, 7.101], [-5.86, 3.975, 8.486], [2.106, 4.029, 8.498], [-6.069, 8.041, 8.563], [-2.112, 3.974, 8.588], [-10.092, 8.055, 8.464], [-3.974, 8.142, 9.605], [0.074, 3.911, 9.663], [-4.101, 3.483, 10.49], [-1.398, 6.169, 11.36], [-4.554, 5.134, 11.458], [-2.43, 2.983, 11.521], [-3.823, 8.278, 11.563], [0.667, 3.786, 11.562], [-9.088, 9.592, 11.505], [-0.207, 0.655, 11.515], [-6.002, 10.472, 11.563], [-6.86, 7.389, 11.657], [-10.411, 8.231, 10.912], [2.482, 3.389, 12.383], [-7.338, 9.137, 12.456], [-8.188, 6.094, 12.613], [-2.587, 4.955, 12.531], [-5.041, 6.882, 12.403], [-0.702, 2.473, 12.582], [-1.997, 7.823, 12.692], [0.285, 5.636, 12.657], [1.169, 2.115, 13.82], [-8.575, 7.896, 13.822], [-7.875, 10.828, 13.902], [2.005, 4.967, 13.847], [-5.584, 8.662, 13.857], [-3.447, 6.456, 13.882], [-6.364, 5.696, 13.767], [-0.995, 4.273, 13.86], [-4.107, 3.471, 13.87], [-4.804, 5.089, 15.094], [-1.525, 6.096, 14.928], [-6.92, 7.292, 15.123], [-3.684, 8.366, 14.977], [-9.207, 9.516, 15.06], [-5.916, 10.583, 14.934], [0.643, 3.711, 15.172], [-0.12, 0.748, 14.906], [-2.318, 2.888, 14.916], [-2.91, 4.654, 16.279], [0.301, 5.693, 16.194], [-5.0, 7.04, 16.202], [-2.049, 7.661, 16.375], [-7.235, 9.189, 16.21], [-8.382, 5.916, 16.333], [2.536, 3.427, 16.222], [-10.622, 8.106, 16.31], [-0.753, 2.306, 16.339], [-6.421, 5.625, 17.376], [-3.48, 6.42, 17.596], [-8.704, 7.843, 17.347], [-5.657, 8.588, 17.637], [1.171, 1.984, 17.372], [-7.924, 10.766, 17.555], [-1.004, 4.254, 17.418], [1.897, 5.01, 17.601], [-4.263, 3.204, 17.643], [-4.744, 5.053, 18.734], [-1.73, 5.805, 18.756], [-7.132, 7.201, 18.757], [-3.719, 8.303, 18.681], [-9.258, 9.413, 18.819], [-6.014, 10.553, 18.636], [0.533, 3.55, 18.789], [-0.134, 0.654, 18.655], [-2.344, 2.952, 18.654], [-8.424, 5.88, 19.999], [-5.19, 6.913, 19.845], [-10.558, 8.097, 20.098], [-7.3, 9.103, 19.908], [-0.801, 2.247, 20.011], [2.434, 3.344, 19.89], [-3.054, 4.467, 20.089], [0.213, 5.506, 19.846], [-1.973, 7.686, 19.867], [-6.491, 5.514, 21.08], [-3.445, 6.408, 21.11], [-8.607, 7.756, 21.151], [-5.658, 8.476, 21.252], [1.081, 2.033, 21.16], [-7.996, 10.706, 21.172], [-1.067, 4.151, 21.108], [1.801, 4.972, 21.225], [-4.488, 3.046, 21.215]]}, "structure_relaxed_in_r2scan": {"lattice_angstrom": [[4.007, 4.007, 0.0], [-12.022, 8.015, 0.0], [3.603, -1.26, 37.707]], "species": ["Ta", "Ta", "Ta", "Ta", "Ta", "Ta", "Ta", "Ta", "Ta", "N", "N", "N", "N", "N", "N", "N", "N", "N", "Ta", "Ta", "Ta", "Se", "Se", "Se", "Se", "Se", "Zn", "Zn", "Zn", "Zn", "Zn", "Se", "Se", "Se", "Se", "Se", "Zn", "Zn", "Zn", "Zn", "Zn", "Se", "Se", "Se", "Se", "Se", "Zn", "Zn", "Zn", "Zn", "Zn", "Se", "Se", "Se", "Se", "Se", "Zn", "Zn", "Zn", "Zn", "Zn", "Se", "Se", "Se", "Se", "Se", "Zn", "Zn", "Zn", "Zn", "Zn", "Se", "Se", "Se", "Se", "Se", "Zn", "Zn", "Zn", "Zn", "Zn", "Se", "Se", "Se", "Se", "Se", "Zn", "Zn", "Zn", "Zn", "Zn", "Se", "Se", "Se", "Se", "Se", "Zn", "Zn", "Ta", "N", "N", "N", "N", "N", "N", "N", "N", "N", "Ta", "Ta", "Ta", "Ta", "Ta", "Ta", "Ta", "Ta", "Ta", "N", "N", "N", "N", "N", "N", "N", "N", "N", "Ta", "Ta", "Ta", "Ta", "Ta", "Ta", "Ta", "Ta", "Ta", "N", "N", "N", "N", "N", "N", "N", "N", "N", "Ta", "Ta", "Ta", "Ta", "Ta", "Ta", "Ta", "Ta", "Ta", "N", "N", "N", "N", "N", "N", "N", "N", "N", "Ta", "Ta", "Ta", "Ta", "Ta", "Ta", "Ta", "Ta", "Ta", "N", "N", "N", "N", "N", "N", "N", "N", "N"], "cartesian_positions_angstrom": [[-8.394, 6.211, -15.401], [0.049, 5.836, -15.408], [-7.494, 9.38, -15.133], [2.266, 3.565, -15.414], [-2.206, 8.047, -15.284], [-1.107, 2.422, -15.191], [-5.495, 6.91, -15.166], [-3.106, 4.855, -15.033], [-10.667, 8.58, -15.024], [-7.922, 11.178, -14.404], [-4.433, 3.6, -14.373], [-3.52, 6.709, -14.254], [0.9, 2.315, -14.205], [-1.285, 4.405, -14.147], [-8.873, 8.015, -14.169], [1.685, 5.214, -14.085], [-5.747, 8.807, -14.038], [-6.683, 5.647, -13.921], [0.334, 4.028, -13.105], [-4.023, 8.339, -13.08], [-7.321, 7.548, -13.006], [-7.882, 9.64, -11.459], [-4.106, 6.254, -11.389], [0.025, 5.92, -11.374], [0.01, 2.068, -11.365], [-8.049, 5.974, -11.068], [-9.96, 9.931, -10.067], [-2.013, 6.016, -10.025], [-1.974, 2.035, -9.95], [-6.217, 9.977, -9.78], [-5.843, 6.083, -9.741], [2.058, 3.961, -8.589], [-2.035, 4.041, -8.532], [-5.971, 3.992, -8.505], [-10.055, 8.019, -8.492], [-6.019, 8.032, -8.336], [0.03, 4.0, -7.187], [3.963, 4.032, -7.082], [-3.98, 3.985, -7.067], [-3.941, 8.014, -7.049], [-8.083, 8.013, -7.033], [-0.003, 2.03, -5.679], [-8.013, 6.007, -5.639], [-8.024, 10.036, -5.653], [0.008, 5.977, -5.68], [-4.0, 5.999, -5.653], [-6.011, 10.018, -4.25], [-2.004, 6.011, -4.25], [-6.011, 6.011, -4.25], [2.004, 2.004, -4.25], [-2.004, 2.004, -4.25], [-10.018, 8.014, -2.834], [-2.004, 8.014, -2.834], [-6.011, 8.014, -2.834], [2.004, 4.007, -2.834], [-2.004, 4.007, -2.834], [-4.007, 8.014, -1.417], [0.0, 4.007, -1.417], [-4.007, 4.007, -1.417], [-8.014, 8.014, -1.417], [0.0, 0.0, -1.417], [-8.014, 6.011, 0.0], [0.0, 6.011, 0.0], [-4.007, 6.011, 0.0], [-8.014, 10.018, 0.0], [0.0, 2.004, 0.0], [-2.004, 6.011, 1.417], [2.004, 2.004, 1.417], [-2.004, 2.004, 1.417], [-6.011, 6.011, 1.417], [-6.011, 10.018, 1.417], [-2.004, 8.014, 2.834], [2.004, 4.007, 2.834], [-2.004, 4.007, 2.834], [-6.011, 8.014, 2.834], [-10.018, 8.014, 2.834], [0.0, 4.007, 4.25], [-8.014, 8.014, 4.25], [0.0, 0.0, 4.25], [-4.007, 4.007, 4.25], [-4.007, 8.014, 4.25], [-0.019, 6.005, 5.663], [-8.006, 10.012, 5.672], [-0.008, 2.011, 5.657], [-3.984, 6.009, 5.655], [-7.986, 6.015, 5.699], [-2.015, 5.954, 7.066], [-2.02, 1.914, 7.045], [-5.947, 6.16, 7.08], [-10.027, 10.108, 7.076], [-6.004, 9.933, 7.103], [-5.831, 3.984, 8.47], [2.142, 4.019, 8.496], [-6.06, 8.037, 8.583], [-2.094, 3.958, 8.565], [-10.105, 8.044, 8.485], [-3.946, 8.199, 9.608], [0.095, 3.862, 9.648], [-4.074, 3.499, 10.461], [-1.346, 6.191, 11.361], [-4.544, 5.133, 11.435], [-2.391, 3.028, 11.456], [-3.805, 8.287, 11.563], [0.697, 3.822, 11.545], [-9.081, 9.608, 11.54], [-0.158, 0.694, 11.503], [-6.0, 10.497, 11.61], [-6.821, 7.407, 11.654], [-10.36, 8.242, 10.924], [2.544, 3.502, 12.386], [-7.321, 9.124, 12.416], [-8.192, 6.084, 12.739], [-2.566, 5.027, 12.459], [-5.003, 6.872, 12.336], [-0.752, 2.496, 12.593], [-2.005, 7.825, 12.692], [0.46, 5.623, 12.598], [1.098, 2.124, 13.858], [-8.531, 7.919, 13.867], [-7.87, 10.814, 13.908], [2.089, 4.915, 13.873], [-5.648, 8.634, 13.883], [-3.5, 6.457, 13.853], [-6.26, 5.738, 13.798], [-1.015, 4.382, 13.857], [-4.083, 3.456, 13.86], [-4.79, 5.062, 15.179], [-1.593, 6.213, 14.898], [-6.895, 7.284, 15.202], [-3.754, 8.412, 14.937], [-9.251, 9.511, 15.108], [-5.923, 10.587, 14.879], [0.622, 3.756, 15.27], [-0.017, 0.688, 14.923], [-2.297, 2.839, 14.879], [-2.864, 4.654, 16.256], [0.253, 5.734, 16.182], [-5.001, 7.041, 16.217], [-2.134, 7.645, 16.364], [-7.289, 9.2, 16.241], [-8.435, 5.894, 16.341], [2.552, 3.418, 16.234], [-10.633, 8.05, 16.352], [-0.757, 2.263, 16.319], [-6.457, 5.557, 17.358], [-3.544, 6.368, 17.594], [-8.728, 7.805, 17.335], [-5.693, 8.581, 17.686], [1.15, 1.969, 17.357], [-7.932, 10.776, 17.655], [-1.017, 4.241, 17.403], [1.863, 5.039, 17.614], [-4.266, 3.259, 17.614], [-4.77, 5.066, 18.754], [-1.736, 5.846, 18.742], [-7.177, 7.134, 18.774], [-3.734, 8.253, 18.715], [-9.334, 9.348, 18.785], [-6.023, 10.537, 18.682], [0.489, 3.517, 18.801], [-0.183, 0.668, 18.677], [-2.364, 2.982, 18.656], [-8.489, 5.832, 20.04], [-5.258, 6.9, 19.806], [-10.641, 8.072, 20.159], [-7.417, 9.056, 19.83], [-0.863, 2.238, 20.037], [2.388, 3.278, 19.829], [-3.082, 4.523, 20.151], [0.207, 5.479, 19.784], [-1.918, 7.723, 19.932], [-6.591, 5.457, 21.116], [-3.435, 6.486, 21.116], [-8.657, 7.715, 21.151], [-5.751, 8.429, 21.243], [1.017, 2.024, 21.157], [-8.1, 10.63, 21.18], [-1.103, 4.135, 21.102], [1.763, 4.923, 21.21], [-4.489, 2.973, 21.226]]}}, {"contact_face": "(111)", "contact_strains_percent": [1.4, -5.3], "area_angstrom2": 96.3, "formula": "N60Se54Ta56Zn48", "electron_barrier_eV": 1.52, "hole_barrier_eV": 0.77, "interface_energy_J_per_m2": 0.54, "rough_electron_barriers_at_the_semiconductors_upper_and_lower_faces_from_the_field_in_its_middle_eV": [1.12, 1.92], "k_mesh": [4, 4, 1], "largest_force_eV_per_angstrom": 0.103, "relaxation_settled": true, "thickest_mixed_layer_angstrom": 0.0, "contact_atoms": 116, "contact_atoms_over_3.6_angstrom_from_the_semiconductors": 85, "structure_from_the_learned_potential": {"lattice_angstrom": [[4.007, 8.015, 0.0], [-8.015, 8.015, 0.0], [2.157, 3.623, 38.768]], "species": ["Ta", "Ta", "Ta", "Ta", "Ta", "Ta", "Ta", "Ta", "Ta", "Ta", "Ta", "Ta", "N", "N", "N", "N", "N", "N", "N", "N", "N", "N", "N", "N", "Ta", "Ta", "Ta", "Ta", "Zn", "Se", "Se", "Se", "Se", "Se", "Se", "Zn", "Zn", "Zn", "Zn", "Zn", "Se", "Se", "Se", "Se", "Se", "Se", "Zn", "Zn", "Zn", "Zn", "Zn", "Zn", "Se", "Se", "Se", "Se", "Se", "Se", "Zn", "Zn", "Zn", "Zn", "Zn", "Zn", "Se", "Se", "Se", "Se", "Se", "Se", "Zn", "Zn", "Zn", "Zn", "Zn", "Zn", "Se", "Se", "Se", "Se", "Se", "Se", "Zn", "Zn", "Zn", "Zn", "Zn", "Zn", "Se", "Se", "Se", "Se", "Se", "Se", "Zn", "Zn", "Zn", "Zn", "Zn", "Zn", "Se", "Se", "Se", "Se", "Se", "Se", "Zn", "Zn", "Zn", "Zn", "Zn", "Zn", "Se", "Se", "Se", "Se", "Se", "Se", "Zn", "Zn", "Zn", "Zn", "Zn", "Zn", "Se", "Se", "Se", "Se", "Se", "Se", "Ta", "Ta", "Ta", "Ta", "N", "N", "N", "N", "N", "N", "N", "N", "N", "N", "N", "N", "Ta", "Ta", "Ta", "Ta", "Ta", "Ta", "Ta", "Ta", "Ta", "Ta", "Ta", "Ta", "N", "N", "N", "N", "N", "N", "N", "N", "N", "N", "N", "N", "Ta", "Ta", "Ta", "Ta", "Ta", "Ta", "Ta", "Ta", "Ta", "Ta", "Ta", "Ta", "N", "N", "N", "N", "N", "N", "N", "N", "N", "N", "N", "N", "Ta", "Ta", "Ta", "Ta", "Ta", "Ta", "Ta", "Ta", "Ta", "Ta", "Ta", "Ta", "N", "N", "N", "N", "N", "N", "N", "N", "N", "N", "N", "N"], "cartesian_positions_angstrom": [[-3.202, 10.763, -15.613], [-1.207, 2.805, -15.538], [-1.912, 13.376, -15.602], [1.544, 8.158, -15.573], [-1.656, 8.1, -15.428], [0.092, 5.325, -15.412], [-7.626, 7.927, -15.441], [-6.338, 10.883, -15.41], [-5.141, 13.565, -15.442], [-4.735, 8.155, -15.333], [-2.906, 5.485, -15.33], [-0.313, 10.875, -15.267], [-4.481, 6.371, -14.543], [-0.074, 9.01, -14.452], [-3.14, 8.927, -14.388], [-4.797, 11.709, -14.359], [-3.446, 14.237, -14.359], [2.898, 8.998, -14.309], [-6.165, 9.015, -14.236], [-2.774, 3.664, -14.197], [1.478, 6.481, -14.199], [-1.859, 11.721, -14.178], [-1.46, 6.402, -14.113], [0.265, 3.694, -14.029], [0.276, 1.804, -13.241], [-3.431, 12.49, -13.216], [0.033, 7.389, -13.161], [-1.306, 4.537, -13.044], [-3.51, 8.442, -12.395], [-0.154, 9.572, -11.515], [-3.688, 6.158, -11.528], [-3.934, 10.56, -11.415], [-3.891, 14.312, -11.36], [-0.689, 2.673, -11.17], [0.034, 5.899, -11.117], [-2.004, 10.026, -9.951], [-5.874, 6.116, -9.902], [1.473, 9.859, -9.748], [2.318, 5.867, -9.738], [-2.095, 6.05, -9.709], [-5.952, 8.152, -8.635], [-1.947, 12.051, -8.552], [-5.987, 11.852, -8.568], [-2.112, 3.966, -8.422], [2.031, 7.938, -8.425], [-2.022, 8.079, -8.414], [-4.05, 12.034, -7.147], [0.075, 3.979, -7.154], [-7.844, 8.006, -7.135], [-4.115, 8.046, -7.096], [0.006, 7.979, -7.029], [-0.06, 12.067, -7.0], [0.007, 1.991, -5.676], [-0.012, 5.964, -5.66], [-0.002, 10.014, -5.644], [-4.017, 6.056, -5.628], [-4.001, 10.046, -5.656], [-3.996, 14.024, -5.675], [-6.011, 6.011, -4.25], [-6.011, 10.018, -4.25], [2.004, 6.011, -4.25], [-2.004, 2.004, -4.25], [-2.004, 6.011, -4.25], [-2.004, 10.018, -4.25], [-6.011, 8.014, -2.834], [-6.011, 12.022, -2.834], [2.004, 8.014, -2.834], [-2.004, 4.007, -2.834], [-2.004, 8.014, -2.834], [-2.004, 12.022, -2.834], [-4.007, 4.007, -1.417], [-4.007, 8.014, -1.417], [-4.007, 12.022, -1.417], [-8.014, 8.014, -1.417], [0.0, 4.007, -1.417], [0.0, 8.014, -1.417], [-4.007, 6.011, 0.0], [-4.007, 10.018, 0.0], [-4.007, 14.025, 0.0], [0.0, 2.004, 0.0], [0.0, 6.011, 0.0], [0.0, 10.018, 0.0], [-2.004, 2.004, 1.417], [-2.004, 6.011, 1.417], [-2.004, 10.018, 1.417], [-6.011, 6.011, 1.417], [-6.011, 10.018, 1.417], [2.004, 6.011, 1.417], [-2.004, 4.007, 2.834], [-2.004, 8.014, 2.834], [-2.004, 12.022, 2.834], [-6.011, 8.014, 2.834], [-6.011, 12.022, 2.834], [2.004, 8.014, 2.834], [-8.014, 8.014, 4.25], [0.0, 4.007, 4.25], [0.0, 8.014, 4.25], [-4.007, 4.007, 4.25], [-4.007, 8.014, 4.25], [-4.007, 12.022, 4.25], [-0.063, 2.025, 5.678], [-0.013, 6.002, 5.689], [0.016, 10.026, 5.697], [-3.948, 5.988, 5.668], [-3.994, 10.02, 5.656], [-4.028, 14.024, 5.652], [-1.988, 13.982, 6.982], [-6.032, 10.05, 6.995], [-1.999, 9.961, 7.089], [1.994, 6.083, 7.089], [-1.979, 5.89, 7.174], [-2.026, 2.116, 7.195], [-5.996, 8.001, 8.318], [1.944, 4.027, 8.447], [-1.958, 12.014, 8.452], [-1.998, 7.936, 8.5], [1.995, 8.085, 8.526], [-2.015, 4.018, 8.802], [-4.014, 12.038, 9.667], [-4.064, 7.743, 9.771], [0.09, 0.141, 9.761], [-0.027, 8.004, 9.979], [0.147, 4.072, 10.162], [-0.177, 12.053, 10.203], [-3.855, 9.932, 11.039], [-4.215, 14.075, 11.163], [0.488, 1.871, 11.406], [-0.154, 9.931, 11.458], [-4.537, 6.138, 11.475], [0.161, 6.125, 11.503], [-6.694, 6.914, 13.011], [2.143, 6.884, 13.08], [-5.426, 9.806, 13.086], [-2.216, 9.771, 13.09], [3.751, 7.947, 13.988], [-5.216, 8.04, 14.051], [-3.888, 10.725, 14.123], [-2.157, 8.04, 14.029], [0.8, 7.948, 14.281], [-2.56, 13.361, 14.207], [2.41, 5.284, 14.141], [1.162, 2.637, 14.272], [-0.924, 10.696, 14.343], [-1.885, 2.636, 14.419], [-3.566, 5.301, 14.463], [-0.573, 5.295, 14.477], [-2.065, 6.372, 15.243], [-0.331, 3.522, 15.267], [-3.396, 3.521, 15.326], [2.364, 8.82, 15.309], [-5.378, 11.712, 15.369], [-0.702, 8.826, 15.474], [-5.032, 6.355, 15.312], [-2.501, 11.687, 15.356], [-6.869, 8.796, 15.427], [-3.724, 8.844, 15.372], [-4.148, 14.261, 15.494], [0.954, 6.179, 15.507], [0.824, 9.734, 16.674], [2.299, 7.231, 16.86], [-3.904, 12.439, 16.777], [-2.379, 9.855, 16.769], [-0.601, 7.005, 16.772], [0.998, 4.391, 16.841], [-5.285, 9.8, 16.582], [-3.611, 7.128, 16.829], [-1.968, 4.445, 16.707], [-0.334, 1.843, 16.806], [-6.53, 7.014, 16.745], [-1.03, 12.535, 16.797], [-2.055, 8.05, 17.994], [-0.649, 5.338, 18.159], [1.282, 2.586, 18.021], [-5.26, 8.153, 18.059], [-3.45, 5.282, 18.065], [-1.985, 2.745, 18.112], [3.94, 8.002, 17.971], [-2.6, 13.394, 18.174], [-0.757, 10.635, 17.987], [0.7, 8.139, 18.113], [2.58, 5.367, 17.975], [-3.972, 10.702, 18.13], [-0.835, 9.042, 19.513], [0.989, 6.254, 19.207], [-5.545, 11.766, 19.42], [-3.653, 8.841, 19.276], [-2.186, 6.369, 19.453], [-0.301, 3.503, 19.236], [-6.842, 8.965, 19.49], [-5.017, 6.313, 19.228], [-3.549, 3.708, 19.487], [2.36, 8.872, 19.273], [-4.21, 14.393, 19.453], [-2.309, 11.543, 19.251], [-3.75, 7.218, 20.786], [-1.87, 4.478, 20.623], [-0.422, 1.949, 20.689], [-6.57, 7.119, 20.614], [-1.098, 12.673, 20.717], [0.786, 9.913, 20.58], [2.212, 7.22, 20.738], [-3.89, 12.514, 20.587], [-2.431, 9.92, 20.691], [-0.572, 7.172, 20.587], [0.902, 4.628, 20.698], [-5.212, 9.888, 20.542], [-2.095, 8.11, 21.935], [-0.63, 5.602, 22.04], [1.202, 2.747, 21.811], [-5.395, 8.244, 21.956], [-3.437, 5.374, 21.933], [-1.909, 2.775, 22.068], [3.793, 8.124, 21.853], [-2.686, 13.528, 22.07], [-0.85, 10.802, 21.872], [0.701, 8.25, 21.983], [2.535, 5.386, 21.904], [-3.918, 10.847, 21.992]]}, "structure_relaxed_in_r2scan": {"lattice_angstrom": [[4.007, 8.015, 0.0], [-8.015, 8.015, 0.0], [2.059, 3.578, 38.854]], "species": ["Ta", "Ta", "Ta", "Ta", "Ta", "Ta", "Ta", "Ta", "Ta", "Ta", "Ta", "Ta", "N", "N", "N", "N", "N", "N", "N", "N", "N", "N", "N", "N", "Ta", "Ta", "Ta", "Ta", "Zn", "Se", "Se", "Se", "Se", "Se", "Se", "Zn", "Zn", "Zn", "Zn", "Zn", "Se", "Se", "Se", "Se", "Se", "Se", "Zn", "Zn", "Zn", "Zn", "Zn", "Zn", "Se", "Se", "Se", "Se", "Se", "Se", "Zn", "Zn", "Zn", "Zn", "Zn", "Zn", "Se", "Se", "Se", "Se", "Se", "Se", "Zn", "Zn", "Zn", "Zn", "Zn", "Zn", "Se", "Se", "Se", "Se", "Se", "Se", "Zn", "Zn", "Zn", "Zn", "Zn", "Zn", "Se", "Se", "Se", "Se", "Se", "Se", "Zn", "Zn", "Zn", "Zn", "Zn", "Zn", "Se", "Se", "Se", "Se", "Se", "Se", "Zn", "Zn", "Zn", "Zn", "Zn", "Zn", "Se", "Se", "Se", "Se", "Se", "Se", "Zn", "Zn", "Zn", "Zn", "Zn", "Zn", "Se", "Se", "Se", "Se", "Se", "Se", "Ta", "Ta", "Ta", "Ta", "N", "N", "N", "N", "N", "N", "N", "N", "N", "N", "N", "N", "Ta", "Ta", "Ta", "Ta", "Ta", "Ta", "Ta", "Ta", "Ta", "Ta", "Ta", "Ta", "N", "N", "N", "N", "N", "N", "N", "N", "N", "N", "N", "N", "Ta", "Ta", "Ta", "Ta", "Ta", "Ta", "Ta", "Ta", "Ta", "Ta", "Ta", "Ta", "N", "N", "N", "N", "N", "N", "N", "N", "N", "N", "N", "N", "Ta", "Ta", "Ta", "Ta", "Ta", "Ta", "Ta", "Ta", "Ta", "Ta", "Ta", "Ta", "N", "N", "N", "N", "N", "N", "N", "N", "N", "N", "N", "N"], "cartesian_positions_angstrom": [[-3.167, 10.802, -15.703], [-1.175, 2.844, -15.605], [-1.88, 13.44, -15.708], [1.612, 8.212, -15.604], [-1.612, 8.21, -15.546], [0.142, 5.399, -15.46], [-7.617, 7.957, -15.456], [-6.264, 10.981, -15.495], [-5.13, 13.63, -15.478], [-4.781, 8.228, -15.303], [-2.857, 5.584, -15.421], [-0.232, 10.948, -15.31], [-4.419, 6.423, -14.614], [-0.048, 9.054, -14.527], [-3.099, 8.977, -14.498], [-4.735, 11.754, -14.414], [-3.394, 14.298, -14.384], [2.913, 9.078, -14.343], [-6.172, 9.113, -14.257], [-2.731, 3.747, -14.268], [1.538, 6.515, -14.231], [-1.776, 11.724, -14.284], [-1.361, 6.47, -14.223], [0.292, 3.771, -14.126], [0.279, 1.931, -13.302], [-3.343, 12.545, -13.326], [0.107, 7.43, -13.218], [-1.343, 4.633, -13.08], [-3.269, 8.475, -12.449], [-0.143, 9.612, -11.579], [-3.359, 6.116, -11.743], [-3.875, 10.575, -11.511], [-3.847, 14.281, -11.382], [-0.702, 2.761, -11.235], [0.17, 5.975, -11.173], [-2.016, 10.014, -9.986], [-6.286, 6.038, -9.553], [1.492, 9.862, -9.792], [2.312, 5.85, -9.78], [-2.01, 6.04, -9.74], [-5.985, 8.165, -8.618], [-1.972, 11.962, -8.467], [-5.983, 11.838, -8.587], [-2.095, 3.964, -8.442], [2.04, 7.939, -8.462], [-2.033, 8.072, -8.447], [-4.104, 12.002, -7.095], [0.087, 3.989, -7.162], [-7.88, 8.038, -7.102], [-4.122, 8.025, -7.101], [0.011, 7.975, -7.06], [-0.022, 12.055, -6.982], [0.004, 2.013, -5.667], [-0.01, 5.972, -5.671], [0.001, 9.998, -5.65], [-4.016, 6.05, -5.634], [-4.007, 10.015, -5.648], [-4.0, 14.026, -5.677], [-6.011, 6.011, -4.25], [-6.011, 10.018, -4.25], [2.004, 6.011, -4.25], [-2.004, 2.004, -4.25], [-2.004, 6.011, -4.25], [-2.004, 10.018, -4.25], [-6.011, 8.014, -2.834], [-6.011, 12.022, -2.834], [2.004, 8.014, -2.834], [-2.004, 4.007, -2.834], [-2.004, 8.014, -2.834], [-2.004, 12.022, -2.834], [-4.007, 4.007, -1.417], [-4.007, 8.014, -1.417], [-4.007, 12.022, -1.417], [-8.014, 8.014, -1.417], [0.0, 4.007, -1.417], [0.0, 8.014, -1.417], [-4.007, 6.011, 0.0], [-4.007, 10.018, 0.0], [-4.007, 14.025, 0.0], [0.0, 2.004, 0.0], [0.0, 6.011, 0.0], [0.0, 10.018, 0.0], [-2.004, 2.004, 1.417], [-2.004, 6.011, 1.417], [-2.004, 10.018, 1.417], [-6.011, 6.011, 1.417], [-6.011, 10.018, 1.417], [2.004, 6.011, 1.417], [-2.004, 4.007, 2.834], [-2.004, 8.014, 2.834], [-2.004, 12.022, 2.834], [-6.011, 8.014, 2.834], [-6.011, 12.022, 2.834], [2.004, 8.014, 2.834], [-8.014, 8.014, 4.25], [0.0, 4.007, 4.25], [0.0, 8.014, 4.25], [-4.007, 4.007, 4.25], [-4.007, 8.014, 4.25], [-4.007, 12.022, 4.25], [-0.063, 2.028, 5.679], [-0.016, 6.008, 5.692], [0.017, 10.029, 5.697], [-3.938, 5.992, 5.67], [-3.985, 10.024, 5.659], [-4.025, 14.027, 5.659], [-1.977, 13.995, 6.972], [-6.028, 10.068, 6.98], [-1.992, 9.959, 7.09], [1.992, 6.106, 7.081], [-1.976, 5.902, 7.182], [-2.03, 2.136, 7.189], [-5.98, 8.02, 8.311], [1.942, 4.042, 8.438], [-1.932, 12.026, 8.443], [-2.002, 7.948, 8.519], [1.988, 8.104, 8.524], [-2.01, 4.027, 8.811], [-4.002, 12.05, 9.62], [-4.075, 7.786, 9.795], [0.099, 0.171, 9.724], [-0.027, 8.014, 9.986], [0.153, 4.084, 10.15], [-0.169, 12.069, 10.202], [-3.842, 10.011, 11.048], [-4.204, 14.089, 11.095], [0.487, 1.865, 11.423], [-0.12, 9.947, 11.463], [-4.502, 6.163, 11.501], [0.141, 6.124, 11.512], [-6.68, 6.874, 12.972], [2.158, 6.854, 13.042], [-5.433, 9.755, 13.073], [-2.171, 9.74, 13.09], [3.78, 7.908, 13.95], [-5.235, 8.011, 14.097], [-3.858, 10.599, 14.165], [-2.105, 7.998, 13.95], [0.831, 7.9, 14.289], [-2.488, 13.329, 14.153], [2.443, 5.231, 14.035], [1.177, 2.566, 14.271], [-0.899, 10.663, 14.327], [-1.869, 2.56, 14.44], [-3.54, 5.221, 14.526], [-0.564, 5.232, 14.459], [-2.081, 6.422, 15.228], [-0.312, 3.488, 15.267], [-3.397, 3.459, 15.407], [2.412, 8.796, 15.267], [-5.383, 11.721, 15.311], [-0.686, 8.822, 15.427], [-4.973, 6.317, 15.321], [-2.481, 11.698, 15.313], [-6.865, 8.749, 15.409], [-3.639, 8.785, 15.391], [-4.103, 14.184, 15.421], [0.95, 6.102, 15.413], [0.865, 9.604, 16.681], [2.328, 7.095, 16.797], [-3.908, 12.359, 16.758], [-2.366, 9.841, 16.766], [-0.588, 6.914, 16.702], [1.07, 4.339, 16.807], [-5.284, 9.74, 16.529], [-3.605, 7.022, 16.843], [-1.9, 4.343, 16.673], [-0.343, 1.78, 16.805], [-6.522, 6.922, 16.709], [-1.068, 12.463, 16.797], [-2.031, 7.972, 17.988], [-0.674, 5.29, 18.136], [1.312, 2.494, 18.003], [-5.303, 8.093, 18.043], [-3.408, 5.182, 18.038], [-2.028, 2.676, 18.094], [3.978, 7.951, 17.968], [-2.633, 13.32, 18.206], [-0.741, 10.565, 18.015], [0.66, 8.024, 18.084], [2.651, 5.303, 18.045], [-3.979, 10.594, 18.108], [-0.903, 9.014, 19.536], [0.991, 6.161, 19.163], [-5.566, 11.662, 19.441], [-3.681, 8.788, 19.283], [-2.201, 6.325, 19.457], [-0.333, 3.447, 19.184], [-6.833, 8.959, 19.517], [-5.023, 6.232, 19.24], [-3.578, 3.676, 19.54], [2.351, 8.832, 19.189], [-4.201, 14.402, 19.498], [-2.335, 11.488, 19.274], [-3.824, 7.189, 20.784], [-1.876, 4.47, 20.612], [-0.513, 1.919, 20.667], [-6.582, 7.123, 20.651], [-1.165, 12.635, 20.74], [0.764, 9.838, 20.592], [2.102, 7.242, 20.671], [-3.936, 12.516, 20.564], [-2.5, 9.898, 20.733], [-0.558, 7.16, 20.591], [0.841, 4.595, 20.676], [-5.206, 9.863, 20.62], [-2.147, 8.085, 21.971], [-0.703, 5.582, 22.037], [1.131, 2.756, 21.833], [-5.46, 8.24, 22.013], [-3.491, 5.399, 21.933], [-1.943, 2.781, 22.079], [3.731, 8.12, 21.849], [-2.732, 13.448, 22.105], [-0.872, 10.766, 21.884], [0.65, 8.244, 22.041], [2.45, 5.422, 21.927], [-3.954, 10.925, 22.056]]}}, {"contact_face": "(100)", "contact_strains_percent": [1.9, 1.9], "area_angstrom2": 80.3, "formula": "N55Se45Ta52Zn40", "electron_barrier_eV": 1.04, "hole_barrier_eV": 1.25, "interface_energy_J_per_m2": 0.86, "rough_electron_barriers_at_the_semiconductors_upper_and_lower_faces_from_the_field_in_its_middle_eV": [1.11, 0.97], "k_mesh": [4, 4, 1], "largest_force_eV_per_angstrom": 0.09, "relaxation_settled": true, "thickest_mixed_layer_angstrom": 0.0, "contact_atoms": 107, "contact_atoms_over_3.6_angstrom_from_the_semiconductors": 80, "structure_from_the_learned_potential": {"lattice_angstrom": [[4.007, 8.015, 0.0], [-8.015, 4.007, 0.0], [1.549, -0.882, 40.497]], "species": ["N", "N", "N", "N", "N", "N", "Ta", "Ta", "N", "Ta", "Ta", "Ta", "N", "Ta", "Ta", "Ta", "N", "Ta", "N", "N", "Ta", "N", "Ta", "Ta", "N", "N", "Ta", "Ta", "N", "Se", "Se", "Se", "Se", "Se", "Zn", "Zn", "Zn", "Zn", "Zn", "Se", "Se", "Se", "Se", "Se", "Zn", "Zn", "Zn", "Zn", "Zn", "Se", "Se", "Se", "Se", "Se", "Zn", "Zn", "Zn", "Zn", "Zn", "Se", "Se", "Se", "Se", "Se", "Zn", "Zn", "Zn", "Zn", "Zn", "Se", "Se", "Se", "Se", "Se", "Zn", "Zn", "Zn", "Zn", "Zn", "Se", "Se", "Se", "Se", "Se", "Zn", "Zn", "Zn", "Zn", "Zn", "Se", "Se", "Se", "Se", "Se", "Zn", "Zn", "Zn", "Zn", "Zn", "Se", "Se", "Se", "Se", "Se", "Zn", "Zn", "Zn", "Zn", "Zn", "Se", "Se", "Se", "Se", "Se", "Ta", "Ta", "Ta", "Ta", "N", "N", "Ta", "N", "N", "N", "N", "N", "Ta", "N", "Ta", "Ta", "N", "Ta", "Ta", "Ta", "Ta", "N", "Ta", "Ta", "N", "N", "N", "N", "N", "N", "Ta", "Ta", "Ta", "Ta", "Ta", "Ta", "Ta", "Ta", "N", "N", "N", "N", "N", "N", "N", "N", "Ta", "Ta", "Ta", "Ta", "Ta", "Ta", "Ta", "Ta", "N", "N", "N", "N", "N", "N", "N", "N", "Ta", "Ta", "Ta", "Ta", "Ta", "Ta", "Ta", "Ta", "N", "N", "N", "N", "N", "N", "N", "N"], "cartesian_positions_angstrom": [[-1.862, 6.986, -15.881], [0.152, 0.962, -15.816], [-2.734, 9.983, -15.824], [-4.591, 5.89, -15.784], [-3.879, 2.977, -15.802], [-0.654, 3.763, -15.774], [-3.904, 8.006, -15.896], [0.174, 5.914, -15.827], [2.118, 4.931, -15.818], [1.383, 2.91, -15.843], [-5.824, 4.073, -15.838], [-2.574, 4.865, -15.836], [1.27, 7.83, -15.81], [-1.932, 1.847, -15.852], [3.133, 6.766, -15.741], [-0.629, 8.826, -15.744], [-4.455, 11.073, -13.844], [-1.683, 6.724, -13.77], [-1.711, 1.988, -13.749], [-1.07, 8.918, -13.77], [0.178, 0.922, -13.713], [-3.614, 7.734, -13.796], [-4.918, 5.985, -13.637], [-3.56, 2.92, -13.645], [1.325, 2.901, -13.7], [-2.711, 4.784, -13.674], [-0.595, 3.841, -13.597], [-2.983, 9.589, -13.633], [-5.728, 4.054, -13.701], [-0.159, 5.825, -11.801], [-0.073, 2.038, -11.298], [-3.904, 2.411, -11.204], [-3.748, 9.889, -11.217], [-4.23, 6.141, -11.188], [2.133, 5.986, -10.059], [-2.049, 5.932, -10.077], [-1.991, 1.985, -9.84], [-1.852, 10.049, -9.793], [-6.158, 6.029, -9.796], [1.98, 7.938, -8.567], [-1.929, 7.929, -8.566], [-1.982, 4.043, -8.499], [1.953, 4.086, -8.511], [-6.031, 4.033, -8.41], [-3.97, 8.017, -7.159], [0.004, 7.98, -7.085], [3.965, 7.984, -7.064], [-3.986, 4.036, -7.06], [-0.016, 4.047, -7.049], [0.007, 10.009, -5.691], [-4.005, 6.047, -5.679], [-4.008, 9.984, -5.679], [-0.012, 2.004, -5.684], [0.002, 6.022, -5.634], [2.004, 6.011, -4.25], [-2.004, 2.004, -4.25], [-2.004, 6.011, -4.25], [-2.004, 10.018, -4.25], [-6.011, 6.011, -4.25], [2.004, 8.014, -2.834], [-2.004, 4.007, -2.834], [-2.004, 8.014, -2.834], [-6.011, 4.007, -2.834], [-6.011, 8.014, -2.834], [-4.007, 8.014, -1.417], [0.0, 0.0, -1.417], [0.0, 4.007, -1.417], [0.0, 8.014, -1.417], [-4.007, 4.007, -1.417], [-4.007, 10.018, 0.0], [0.0, 2.004, 0.0], [0.0, 6.011, 0.0], [0.0, 10.018, 0.0], [-4.007, 6.011, 0.0], [-2.004, 6.011, 1.417], [-2.004, 10.018, 1.417], [-6.011, 6.011, 1.417], [2.004, 6.011, 1.417], [-2.004, 2.004, 1.417], [-2.004, 8.014, 2.834], [-6.011, 4.007, 2.834], [-6.011, 8.014, 2.834], [2.004, 8.014, 2.834], [-2.004, 4.007, 2.834], [0.0, 4.007, 4.25], [0.0, 8.014, 4.25], [-4.007, 4.007, 4.25], [-4.007, 8.014, 4.25], [0.0, 0.0, 4.25], [-0.001, 6.015, 5.699], [-0.044, 10.019, 5.663], [-4.008, 6.014, 5.679], [-4.016, 10.012, 5.668], [0.037, 1.998, 5.655], [-2.004, 1.996, 6.981], [-2.041, 10.013, 7.105], [-2.018, 6.053, 7.106], [2.019, 5.986, 7.106], [-5.994, 6.001, 7.113], [-2.016, 3.968, 8.417], [2.063, 8.06, 8.442], [-6.018, 3.99, 8.557], [-5.997, 7.986, 8.554], [-2.036, 8.048, 8.578], [0.081, 7.992, 9.814], [-0.058, 4.033, 9.841], [-3.972, 3.864, 9.885], [0.015, 0.105, 9.979], [-4.027, 7.993, 10.09], [-4.519, 10.15, 11.226], [-3.77, 5.8, 11.241], [-0.176, 6.037, 11.228], [0.215, 9.853, 11.38], [-0.035, 2.212, 11.453], [-1.928, 2.128, 13.416], [-3.596, 5.236, 13.718], [3.268, 6.664, 13.722], [-0.23, 6.18, 13.692], [1.732, 5.076, 13.848], [-1.03, 3.864, 13.844], [-1.016, 9.488, 13.833], [-2.949, 9.989, 13.858], [-5.332, 6.049, 13.856], [-3.898, 3.12, 13.894], [0.516, 8.003, 13.89], [-0.637, 0.676, 13.892], [1.08, 3.201, 13.842], [-2.142, 6.65, 13.942], [-3.102, 10.095, 15.986], [-0.226, 0.756, 15.954], [0.802, 2.781, 15.87], [-5.141, 6.057, 15.98], [-4.214, 2.946, 16.007], [-2.399, 6.918, 15.978], [0.79, 8.129, 16.01], [-0.196, 6.035, 15.932], [1.794, 4.881, 16.013], [-1.04, 3.956, 16.001], [2.7, 6.851, 15.904], [-1.285, 8.886, 15.888], [-3.142, 4.859, 15.972], [-4.168, 8.097, 16.033], [-2.112, 2.019, 15.827], [-6.145, 4.074, 16.042], [-2.178, 1.837, 18.111], [2.882, 7.118, 18.094], [-6.171, 3.853, 18.186], [-1.085, 9.096, 18.064], [-0.147, 5.82, 18.131], [0.787, 3.135, 18.086], [-4.124, 7.842, 18.194], [-3.213, 5.158, 18.152], [1.99, 5.071, 18.196], [-5.333, 5.933, 18.181], [-2.008, 7.085, 18.138], [-1.346, 3.909, 18.185], [-0.05, 1.095, 18.168], [-3.212, 9.877, 18.218], [-4.072, 3.101, 18.209], [0.782, 7.828, 18.204], [0.968, 8.015, 20.36], [1.654, 4.974, 20.315], [-3.107, 9.873, 20.392], [-2.284, 7.095, 20.305], [-1.051, 4.012, 20.324], [-0.341, 0.96, 20.313], [-5.121, 5.87, 20.33], [-4.299, 3.105, 20.346], [0.883, 2.844, 20.307], [-6.385, 3.979, 20.377], [-3.036, 4.989, 20.337], [-2.279, 2.142, 20.325], [2.913, 6.832, 20.267], [-4.391, 7.98, 20.333], [-1.015, 9.001, 20.274], [-0.278, 6.152, 20.323], [-0.137, 5.839, 22.493], [0.744, 3.154, 22.515], [-4.055, 8.056, 22.46], [-3.366, 4.952, 22.519], [-2.151, 1.835, 22.514], [2.747, 7.157, 22.447], [-6.051, 4.054, 22.533], [-1.37, 8.965, 22.497], [-0.014, 1.063, 22.47], [-3.268, 10.203, 22.563], [-4.15, 2.799, 22.476], [0.608, 7.954, 22.547], [1.984, 5.07, 22.471], [-5.286, 6.197, 22.464], [-2.135, 6.816, 22.452], [-1.396, 3.943, 22.483]]}, "structure_relaxed_in_r2scan": {"lattice_angstrom": [[4.007, 8.015, 0.0], [-8.015, 4.007, 0.0], [1.562, -0.841, 40.427]], "species": ["N", "N", "N", "N", "N", "N", "Ta", "Ta", "N", "Ta", "Ta", "Ta", "N", "Ta", "Ta", "Ta", "N", "Ta", "N", "N", "Ta", "N", "Ta", "Ta", "N", "N", "Ta", "Ta", "N", "Se", "Se", "Se", "Se", "Se", "Zn", "Zn", "Zn", "Zn", "Zn", "Se", "Se", "Se", "Se", "Se", "Zn", "Zn", "Zn", "Zn", "Zn", "Se", "Se", "Se", "Se", "Se", "Zn", "Zn", "Zn", "Zn", "Zn", "Se", "Se", "Se", "Se", "Se", "Zn", "Zn", "Zn", "Zn", "Zn", "Se", "Se", "Se", "Se", "Se", "Zn", "Zn", "Zn", "Zn", "Zn", "Se", "Se", "Se", "Se", "Se", "Zn", "Zn", "Zn", "Zn", "Zn", "Se", "Se", "Se", "Se", "Se", "Zn", "Zn", "Zn", "Zn", "Zn", "Se", "Se", "Se", "Se", "Se", "Zn", "Zn", "Zn", "Zn", "Zn", "Se", "Se", "Se", "Se", "Se", "Ta", "Ta", "Ta", "Ta", "N", "N", "Ta", "N", "N", "N", "N", "N", "Ta", "N", "Ta", "Ta", "N", "Ta", "Ta", "Ta", "Ta", "N", "Ta", "Ta", "N", "N", "N", "N", "N", "N", "Ta", "Ta", "Ta", "Ta", "Ta", "Ta", "Ta", "Ta", "N", "N", "N", "N", "N", "N", "N", "N", "Ta", "Ta", "Ta", "Ta", "Ta", "Ta", "Ta", "Ta", "N", "N", "N", "N", "N", "N", "N", "N", "Ta", "Ta", "Ta", "Ta", "Ta", "Ta", "Ta", "Ta", "N", "N", "N", "N", "N", "N", "N", "N"], "cartesian_positions_angstrom": [[-1.886, 7.016, -15.868], [0.207, 1.005, -15.772], [-2.766, 9.946, -15.808], [-4.627, 5.861, -15.743], [-3.863, 2.982, -15.69], [-0.656, 3.766, -15.734], [-3.95, 8.002, -15.899], [0.143, 5.89, -15.792], [2.104, 4.992, -15.688], [1.433, 3.014, -15.813], [-5.86, 3.993, -15.865], [-2.573, 4.881, -15.888], [1.266, 7.823, -15.854], [-1.942, 1.828, -15.862], [3.119, 6.752, -15.708], [-0.592, 8.873, -15.726], [-4.452, 11.089, -13.843], [-1.662, 6.68, -13.762], [-1.751, 1.964, -13.735], [-1.081, 9.002, -13.77], [0.196, 0.96, -13.694], [-3.582, 7.752, -13.824], [-4.945, 6.008, -13.632], [-3.486, 2.932, -13.596], [1.33, 2.94, -13.663], [-2.666, 4.814, -13.674], [-0.56, 3.814, -13.585], [-2.976, 9.612, -13.572], [-5.769, 4.083, -13.71], [-0.114, 5.846, -11.795], [-0.088, 2.027, -11.264], [-3.911, 2.351, -11.177], [-3.777, 9.764, -11.192], [-4.213, 6.147, -11.194], [2.069, 5.983, -10.069], [-2.027, 5.931, -10.092], [-1.994, 1.983, -9.815], [-1.864, 10.047, -9.786], [-6.157, 6.035, -9.817], [1.983, 7.93, -8.549], [-1.928, 7.925, -8.551], [-1.976, 4.051, -8.487], [1.958, 4.083, -8.502], [-6.032, 4.033, -8.415], [-3.972, 8.013, -7.16], [0.006, 7.978, -7.079], [3.969, 7.982, -7.062], [-3.986, 4.037, -7.066], [-0.009, 4.044, -7.048], [0.008, 10.011, -5.688], [-4.006, 6.044, -5.673], [-4.006, 9.985, -5.673], [-0.011, 2.002, -5.678], [0.004, 6.019, -5.627], [2.004, 6.011, -4.25], [-2.004, 2.004, -4.25], [-2.004, 6.011, -4.25], [-2.004, 10.018, -4.25], [-6.011, 6.011, -4.25], [2.004, 8.014, -2.834], [-2.004, 4.007, -2.834], [-2.004, 8.014, -2.834], [-6.011, 4.007, -2.834], [-6.011, 8.014, -2.834], [-4.007, 8.014, -1.417], [0.0, 0.0, -1.417], [0.0, 4.007, -1.417], [0.0, 8.014, -1.417], [-4.007, 4.007, -1.417], [-4.007, 10.018, 0.0], [0.0, 2.004, 0.0], [0.0, 6.011, 0.0], [0.0, 10.018, 0.0], [-4.007, 6.011, 0.0], [-2.004, 6.011, 1.417], [-2.004, 10.018, 1.417], [-6.011, 6.011, 1.417], [2.004, 6.011, 1.417], [-2.004, 2.004, 1.417], [-2.004, 8.014, 2.834], [-6.011, 4.007, 2.834], [-6.011, 8.014, 2.834], [2.004, 8.014, 2.834], [-2.004, 4.007, 2.834], [0.0, 4.007, 4.25], [0.0, 8.014, 4.25], [-4.007, 4.007, 4.25], [-4.007, 8.014, 4.25], [0.0, 0.0, 4.25], [-0.004, 6.014, 5.688], [-0.046, 10.018, 5.655], [-4.015, 6.014, 5.67], [-4.01, 10.013, 5.661], [0.038, 1.998, 5.65], [-2.006, 1.992, 6.977], [-2.039, 10.006, 7.114], [-2.025, 6.057, 7.104], [2.019, 5.978, 7.098], [-5.997, 6.0, 7.12], [-2.027, 3.968, 8.395], [2.05, 8.048, 8.423], [-6.011, 3.988, 8.555], [-5.987, 7.99, 8.544], [-2.054, 8.041, 8.572], [0.066, 7.988, 9.812], [-0.065, 4.049, 9.81], [-3.963, 3.89, 9.911], [0.004, 0.069, 9.959], [-4.037, 7.976, 10.136], [-4.58, 10.147, 11.238], [-3.698, 5.813, 11.267], [-0.186, 6.026, 11.24], [0.188, 9.85, 11.358], [-0.01, 2.194, 11.377], [-1.879, 2.105, 13.28], [-3.56, 5.17, 13.784], [3.277, 6.663, 13.75], [-0.153, 6.23, 13.705], [1.721, 5.072, 13.852], [-1.023, 3.749, 13.87], [-1.018, 9.499, 13.884], [-2.933, 10.015, 13.838], [-5.284, 6.072, 13.796], [-3.836, 3.094, 13.877], [0.564, 8.017, 13.899], [-0.64, 0.701, 13.852], [1.118, 3.147, 13.819], [-2.081, 6.637, 13.969], [-3.03, 10.078, 15.952], [-0.333, 0.836, 16.002], [0.863, 2.784, 15.834], [-5.155, 5.932, 15.891], [-4.289, 3.094, 15.979], [-2.43, 7.007, 15.944], [0.97, 8.021, 16.049], [-0.151, 5.949, 15.932], [1.804, 4.831, 15.987], [-1.033, 3.89, 16.052], [2.804, 6.827, 15.883], [-1.152, 8.881, 15.953], [-3.023, 4.916, 15.988], [-4.202, 8.062, 16.025], [-2.244, 2.008, 15.973], [-6.255, 4.089, 16.067], [-2.113, 1.82, 18.182], [2.821, 7.174, 18.051], [-6.028, 4.086, 18.259], [-1.39, 8.925, 18.109], [-0.107, 5.798, 18.188], [0.762, 3.132, 18.009], [-3.997, 8.057, 18.209], [-3.383, 5.006, 18.11], [1.998, 5.046, 18.17], [-5.273, 6.195, 18.106], [-2.071, 6.81, 18.036], [-1.396, 3.965, 18.181], [0.004, 1.074, 18.182], [-3.238, 10.163, 18.2], [-4.122, 2.838, 18.171], [0.65, 7.95, 18.148], [0.967, 8.078, 20.309], [1.632, 5.012, 20.291], [-3.114, 9.929, 20.378], [-2.25, 7.116, 20.205], [-1.016, 4.084, 20.277], [-0.325, 0.954, 20.295], [-5.172, 5.888, 20.253], [-4.252, 3.132, 20.336], [0.867, 2.917, 20.265], [-6.346, 3.988, 20.412], [-3.084, 5.015, 20.29], [-2.215, 2.148, 20.371], [2.884, 6.87, 20.192], [-4.334, 8.007, 20.347], [-1.052, 9.028, 20.251], [-0.263, 6.194, 20.335], [-0.152, 5.872, 22.482], [0.726, 3.16, 22.501], [-4.079, 8.105, 22.492], [-3.381, 4.959, 22.482], [-2.153, 1.842, 22.541], [2.774, 7.19, 22.342], [-5.986, 4.084, 22.54], [-1.423, 8.973, 22.404], [-0.003, 1.065, 22.417], [-3.258, 10.239, 22.555], [-4.112, 2.804, 22.425], [0.636, 7.975, 22.503], [1.96, 5.066, 22.437], [-5.281, 6.191, 22.413], [-2.143, 6.857, 22.377], [-1.388, 3.986, 22.395]]}}, {"contact_face": "(100)", "contact_strains_percent": [-3.9, -3.9], "area_angstrom2": 80.3, "formula": "N54Se45Ta51Zn39", "electron_barrier_eV": 1.38, "hole_barrier_eV": 0.91, "interface_energy_J_per_m2": 0.69, "rough_electron_barriers_at_the_semiconductors_upper_and_lower_faces_from_the_field_in_its_middle_eV": [1.69, 1.07], "k_mesh": [4, 4, 1], "largest_force_eV_per_angstrom": 0.076, "relaxation_settled": true, "thickest_mixed_layer_angstrom": 0.0, "contact_atoms": 105, "contact_atoms_over_3.6_angstrom_from_the_semiconductors": 72, "structure_from_the_learned_potential": {"lattice_angstrom": [[4.007, 8.015, 0.0], [-8.015, 4.007, 0.0], [-0.575, 2.246, 39.506]], "species": ["N", "N", "N", "Ta", "Ta", "Ta", "Ta", "Ta", "Ta", "Ta", "Ta", "Ta", "N", "N", "N", "N", "N", "N", "N", "N", "N", "Ta", "N", "N", "N", "N", "N", "Ta", "Ta", "Ta", "Ta", "N", "Ta", "Ta", "Ta", "Se", "Se", "Se", "Se", "Se", "Zn", "Zn", "Zn", "Zn", "Zn", "Se", "Se", "Se", "Se", "Se", "Zn", "Zn", "Zn", "Zn", "Zn", "Se", "Se", "Se", "Se", "Se", "Zn", "Zn", "Zn", "Zn", "Zn", "Se", "Se", "Se", "Se", "Se", "Zn", "Zn", "Zn", "Zn", "Zn", "Se", "Se", "Se", "Se", "Se", "Zn", "Zn", "Zn", "Zn", "Zn", "Se", "Se", "Se", "Se", "Se", "Zn", "Zn", "Zn", "Zn", "Zn", "Se", "Se", "Se", "Se", "Se", "Zn", "Zn", "Zn", "Zn", "Zn", "Se", "Se", "Se", "Se", "Se", "Zn", "Zn", "Zn", "Zn", "Se", "Se", "Se", "Se", "Se", "Ta", "Ta", "Ta", "Ta", "N", "Ta", "Ta", "Ta", "N", "N", "N", "N", "N", "N", "N", "N", "N", "N", "N", "N", "N", "Ta", "Ta", "Ta", "Ta", "Ta", "Ta", "Ta", "Ta", "Ta", "N", "N", "N", "N", "N", "N", "N", "N", "N", "N", "N", "N", "N", "Ta", "Ta", "Ta", "Ta", "Ta", "Ta", "Ta", "Ta", "Ta", "N", "N", "N", "N", "N", "N", "N", "N", "N", "Ta", "Ta", "Ta", "Ta", "Ta", "Ta", "Ta", "Ta", "Ta"], "cartesian_positions_angstrom": [[-0.749, 3.715, -16.292], [-2.133, 7.763, -16.106], [0.607, 6.313, -16.031], [1.279, 4.256, -16.29], [-1.538, 5.72, -16.286], [-0.148, 8.353, -16.198], [0.001, 1.697, -16.353], [2.692, 7.13, -16.23], [-2.791, 3.189, -16.339], [-2.78, 9.803, -16.164], [-5.48, 4.42, -16.096], [-4.128, 7.032, -16.141], [-2.112, 1.14, -16.059], [-4.786, 9.088, -15.885], [-3.507, 5.074, -15.623], [-4.737, 2.388, -15.909], [-6.112, 6.371, -15.556], [-3.42, 11.774, -15.492], [-0.069, 8.371, -14.032], [-0.128, 1.829, -14.135], [-1.391, 5.586, -14.04], [0.46, 6.403, -13.896], [-4.127, 7.092, -13.932], [-2.682, 3.092, -14.057], [1.251, 4.373, -13.858], [-2.75, 9.794, -13.962], [2.52, 7.088, -13.916], [-2.078, 1.084, -14.032], [-4.651, 9.024, -13.787], [-0.837, 10.332, -13.738], [-3.294, 5.076, -13.547], [-5.42, 4.342, -13.691], [-6.104, 6.387, -13.492], [-7.512, 3.811, -13.381], [-0.724, 3.695, -13.199], [0.037, 5.826, -11.344], [0.3, 1.811, -11.418], [-4.107, 10.009, -11.349], [-0.102, 9.854, -11.334], [-3.924, 5.969, -11.16], [-2.488, 3.658, -11.036], [-2.06, 10.021, -9.912], [1.975, 6.102, -9.804], [-1.853, 6.199, -9.743], [-5.941, 5.983, -9.704], [1.986, 8.169, -8.619], [-1.976, 4.035, -8.608], [2.036, 4.033, -8.469], [-6.044, 3.955, -8.443], [-1.983, 8.132, -8.392], [-3.956, 3.986, -7.129], [3.866, 8.002, -7.118], [0.001, 3.988, -7.096], [0.136, 8.026, -7.09], [-4.008, 8.016, -7.006], [0.016, 10.029, -5.668], [-4.004, 5.978, -5.676], [-4.015, 10.036, -5.652], [-0.006, 1.994, -5.682], [-0.005, 6.006, -5.686], [2.004, 6.011, -4.25], [-2.004, 2.004, -4.25], [-2.004, 6.011, -4.25], [-2.004, 10.018, -4.25], [-6.011, 6.011, -4.25], [2.004, 8.014, -2.834], [-2.004, 4.007, -2.834], [-2.004, 8.014, -2.834], [-6.011, 4.007, -2.834], [-6.011, 8.014, -2.834], [-4.007, 8.014, -1.417], [0.0, 0.0, -1.417], [0.0, 4.007, -1.417], [0.0, 8.014, -1.417], [-4.007, 4.007, -1.417], [-4.007, 10.018, 0.0], [0.0, 2.004, 0.0], [0.0, 6.011, 0.0], [0.0, 10.018, 0.0], [-4.007, 6.011, 0.0], [-2.004, 6.011, 1.417], [-2.004, 10.018, 1.417], [-6.011, 6.011, 1.417], [2.004, 6.011, 1.417], [-2.004, 2.004, 1.417], [-2.004, 8.014, 2.834], [-6.011, 4.007, 2.834], [-6.011, 8.014, 2.834], [2.004, 8.014, 2.834], [-2.004, 4.007, 2.834], [0.0, 4.007, 4.25], [0.0, 8.014, 4.25], [-4.007, 4.007, 4.25], [-4.007, 8.014, 4.25], [0.0, 0.0, 4.25], [-0.008, 6.004, 5.664], [0.013, 10.022, 5.658], [-4.01, 6.009, 5.67], [-4.034, 10.013, 5.661], [0.005, 2.01, 5.671], [-2.01, 10.003, 7.017], [-1.996, 2.151, 7.104], [-2.009, 5.898, 7.101], [1.983, 5.878, 7.108], [-6.004, 6.112, 7.109], [1.955, 8.03, 8.392], [-1.98, 8.006, 8.46], [-6.02, 3.978, 8.457], [-1.875, 4.029, 8.619], [1.884, 3.991, 8.618], [3.945, 7.937, 9.701], [-3.954, 4.047, 9.753], [-4.028, 7.956, 9.72], [-0.002, 8.102, 9.842], [-3.978, 9.967, 11.331], [0.23, 6.159, 11.22], [-4.258, 5.994, 11.288], [-3.856, 2.069, 11.332], [-0.101, 1.647, 11.474], [-2.003, 1.444, 13.381], [-7.501, 3.892, 13.453], [-6.246, 6.482, 13.468], [0.47, 6.548, 13.536], [-5.478, 4.497, 13.697], [-4.632, 9.129, 13.7], [-4.867, 2.473, 13.721], [-3.12, 5.364, 13.591], [-4.194, 7.243, 13.923], [1.382, 4.628, 13.878], [2.484, 7.321, 13.844], [-2.798, 3.3, 13.874], [-2.74, 9.95, 14.068], [0.089, 8.611, 13.92], [-0.126, 1.875, 14.129], [-1.402, 5.988, 14.031], [-6.114, 6.568, 15.578], [-7.457, 3.928, 15.613], [-3.506, 5.276, 15.553], [-4.747, 2.578, 15.902], [-4.739, 9.28, 15.862], [-5.473, 4.596, 15.986], [-4.122, 7.215, 16.198], [-2.766, 9.972, 16.237], [1.274, 4.539, 16.098], [-0.069, 8.584, 16.063], [-2.73, 3.334, 16.046], [-0.072, 1.929, 16.233], [2.59, 7.325, 16.043], [-1.527, 5.925, 16.229], [-2.122, 7.953, 16.145], [-0.72, 3.95, 16.096], [0.543, 6.54, 16.005], [-2.087, 1.313, 15.929], [-0.039, 8.702, 19.05], [2.557, 7.383, 18.99], [-2.669, 9.993, 18.644], [-1.363, 6.012, 18.671], [1.206, 4.666, 18.557], [-4.004, 7.364, 18.638], [-2.774, 3.24, 19.058], [-0.133, 1.984, 18.735], [-5.394, 4.574, 19.006], [-0.832, 3.951, 18.351], [-6.05, 6.572, 18.267], [-3.444, 5.251, 18.448], [-2.138, 1.304, 18.231], [-7.408, 3.977, 18.437], [-4.674, 2.676, 18.183], [0.658, 6.758, 18.217], [-4.776, 9.407, 18.238], [-1.963, 8.038, 18.351], [0.594, 6.658, 20.929], [-4.738, 9.349, 20.362], [-2.079, 8.006, 20.797], [-0.737, 4.009, 20.738], [-6.072, 6.66, 20.36], [-3.398, 5.339, 20.732], [-2.052, 1.287, 21.023], [-7.414, 3.968, 20.605], [-4.804, 2.672, 21.043], [-0.01, 1.987, 20.978], [-5.441, 4.722, 21.184], [-2.751, 3.29, 21.175], [2.628, 7.277, 21.169], [-2.83, 9.991, 21.147], [-0.062, 8.682, 21.186], [1.334, 4.622, 20.946], [-4.144, 7.365, 20.959], [-1.401, 5.998, 21.043]]}, "structure_relaxed_in_r2scan": {"lattice_angstrom": [[4.007, 8.015, 0.0], [-8.015, 4.007, 0.0], [-0.414, 2.306, 39.649]], "species": ["N", "N", "N", "Ta", "Ta", "Ta", "Ta", "Ta", "Ta", "Ta", "Ta", "Ta", "N", "N", "N", "N", "N", "N", "N", "N", "N", "Ta", "N", "N", "N", "N", "N", "Ta", "Ta", "Ta", "Ta", "N", "Ta", "Ta", "Ta", "Se", "Se", "Se", "Se", "Se", "Zn", "Zn", "Zn", "Zn", "Zn", "Se", "Se", "Se", "Se", "Se", "Zn", "Zn", "Zn", "Zn", "Zn", "Se", "Se", "Se", "Se", "Se", "Zn", "Zn", "Zn", "Zn", "Zn", "Se", "Se", "Se", "Se", "Se", "Zn", "Zn", "Zn", "Zn", "Zn", "Se", "Se", "Se", "Se", "Se", "Zn", "Zn", "Zn", "Zn", "Zn", "Se", "Se", "Se", "Se", "Se", "Zn", "Zn", "Zn", "Zn", "Zn", "Se", "Se", "Se", "Se", "Se", "Zn", "Zn", "Zn", "Zn", "Zn", "Se", "Se", "Se", "Se", "Se", "Zn", "Zn", "Zn", "Zn", "Se", "Se", "Se", "Se", "Se", "Ta", "Ta", "Ta", "Ta", "N", "Ta", "Ta", "Ta", "N", "N", "N", "N", "N", "N", "N", "N", "N", "N", "N", "N", "N", "Ta", "Ta", "Ta", "Ta", "Ta", "Ta", "Ta", "Ta", "Ta", "N", "N", "N", "N", "N", "N", "N", "N", "N", "N", "N", "N", "N", "Ta", "Ta", "Ta", "Ta", "Ta", "Ta", "Ta", "Ta", "Ta", "N", "N", "N", "N", "N", "N", "N", "N", "N", "Ta", "Ta", "Ta", "Ta", "Ta", "Ta", "Ta", "Ta", "Ta"], "cartesian_positions_angstrom": [[-0.898, 3.767, -16.159], [-2.302, 7.88, -16.15], [0.454, 6.431, -16.073], [1.136, 4.238, -16.297], [-1.718, 5.811, -16.21], [-0.312, 8.546, -16.299], [-0.132, 1.745, -16.3], [2.632, 7.255, -16.239], [-2.962, 3.232, -16.216], [-2.886, 9.924, -16.22], [-5.586, 4.493, -16.144], [-4.264, 7.067, -16.162], [-2.238, 1.194, -15.99], [-4.945, 9.166, -16.072], [-3.65, 5.135, -15.559], [-4.882, 2.517, -15.648], [-6.265, 6.385, -15.515], [-3.51, 11.87, -15.417], [-0.194, 8.435, -14.116], [-0.293, 1.898, -14.061], [-1.537, 5.695, -13.99], [0.283, 6.507, -13.927], [-4.34, 7.19, -13.921], [-2.826, 3.176, -13.962], [1.119, 4.454, -13.872], [-2.903, 9.841, -13.953], [2.378, 7.178, -13.882], [-2.238, 1.2, -13.936], [-4.776, 9.172, -13.922], [-1.072, 10.433, -13.584], [-3.424, 5.152, -13.472], [-5.525, 4.436, -13.581], [-6.279, 6.516, -13.481], [-7.613, 3.866, -13.325], [-0.875, 3.788, -13.168], [0.019, 5.812, -11.345], [0.221, 1.85, -11.369], [-4.142, 10.055, -11.354], [-0.008, 9.777, -11.338], [-3.918, 6.041, -11.101], [-2.548, 3.718, -10.99], [-2.074, 9.991, -9.96], [1.972, 6.112, -9.797], [-1.82, 6.179, -9.699], [-5.975, 5.991, -9.716], [1.985, 8.169, -8.604], [-1.979, 4.013, -8.576], [2.027, 4.037, -8.47], [-6.037, 3.936, -8.484], [-1.976, 8.138, -8.395], [-3.97, 3.991, -7.125], [3.876, 7.989, -7.129], [0.011, 3.987, -7.074], [0.146, 8.032, -7.07], [-4.012, 8.017, -7.011], [0.013, 10.036, -5.664], [-4.007, 5.984, -5.68], [-4.012, 10.034, -5.655], [-0.004, 1.982, -5.687], [-0.006, 6.007, -5.682], [2.004, 6.011, -4.25], [-2.004, 2.004, -4.25], [-2.004, 6.011, -4.25], [-2.004, 10.018, -4.25], [-6.011, 6.011, -4.25], [2.004, 8.014, -2.834], [-2.004, 4.007, -2.834], [-2.004, 8.014, -2.834], [-6.011, 4.007, -2.834], [-6.011, 8.014, -2.834], [-4.007, 8.014, -1.417], [0.0, 0.0, -1.417], [0.0, 4.007, -1.417], [0.0, 8.014, -1.417], [-4.007, 4.007, -1.417], [-4.007, 10.018, 0.0], [0.0, 2.004, 0.0], [0.0, 6.011, 0.0], [0.0, 10.018, 0.0], [-4.007, 6.011, 0.0], [-2.004, 6.011, 1.417], [-2.004, 10.018, 1.417], [-6.011, 6.011, 1.417], [2.004, 6.011, 1.417], [-2.004, 2.004, 1.417], [-2.004, 8.014, 2.834], [-6.011, 4.007, 2.834], [-6.011, 8.014, 2.834], [2.004, 8.014, 2.834], [-2.004, 4.007, 2.834], [0.0, 4.007, 4.25], [0.0, 8.014, 4.25], [-4.007, 4.007, 4.25], [-4.007, 8.014, 4.25], [0.0, 0.0, 4.25], [-0.004, 6.005, 5.654], [0.015, 10.024, 5.653], [-4.009, 6.011, 5.669], [-4.031, 10.012, 5.654], [0.01, 2.012, 5.665], [-2.009, 10.011, 7.012], [-1.993, 2.161, 7.095], [-2.002, 5.902, 7.089], [1.985, 5.873, 7.1], [-6.005, 6.12, 7.113], [1.959, 8.028, 8.363], [-1.977, 8.013, 8.453], [-6.033, 3.981, 8.454], [-1.859, 4.04, 8.602], [1.879, 4.001, 8.617], [3.923, 7.898, 9.704], [-3.951, 4.089, 9.722], [-4.027, 7.958, 9.711], [0.009, 8.094, 9.821], [-3.89, 9.983, 11.353], [0.284, 6.181, 11.255], [-4.268, 6.008, 11.266], [-3.75, 2.065, 11.267], [-0.115, 1.62, 11.481], [-2.021, 1.471, 13.389], [-7.521, 3.89, 13.466], [-6.288, 6.538, 13.443], [0.415, 6.602, 13.585], [-5.51, 4.504, 13.597], [-4.671, 9.162, 13.728], [-4.979, 2.508, 13.542], [-3.156, 5.3, 13.561], [-4.244, 7.272, 13.885], [1.336, 4.643, 13.933], [2.448, 7.34, 13.911], [-2.808, 3.275, 13.891], [-2.794, 9.922, 14.092], [0.071, 8.618, 13.972], [-0.196, 1.918, 14.141], [-1.437, 5.97, 14.04], [-6.152, 6.48, 15.478], [-7.468, 3.94, 15.57], [-3.589, 5.258, 15.5], [-4.794, 2.64, 15.591], [-4.777, 9.284, 15.94], [-5.502, 4.571, 16.116], [-4.223, 7.171, 16.201], [-2.745, 9.99, 16.236], [1.261, 4.452, 16.131], [-0.142, 8.698, 16.139], [-2.851, 3.314, 16.164], [-0.05, 1.924, 16.261], [2.588, 7.374, 16.177], [-1.663, 5.973, 16.176], [-2.196, 7.956, 16.134], [-0.783, 3.993, 16.239], [0.503, 6.579, 16.12], [-2.085, 1.339, 16.078], [-0.08, 8.739, 19.173], [2.494, 7.477, 19.101], [-2.803, 10.114, 18.972], [-1.426, 6.057, 18.531], [1.138, 4.747, 18.538], [-4.111, 7.436, 18.545], [-2.814, 3.341, 19.156], [-0.219, 2.062, 18.8], [-5.514, 4.716, 19.042], [-0.954, 3.995, 18.374], [-6.136, 6.692, 18.351], [-3.515, 5.34, 18.405], [-2.242, 1.404, 18.329], [-7.488, 4.06, 18.512], [-4.813, 2.746, 18.548], [0.588, 6.848, 18.246], [-4.791, 9.512, 18.312], [-2.042, 8.141, 18.374], [0.501, 6.757, 21.128], [-4.846, 9.39, 20.492], [-2.187, 8.026, 20.516], [-0.806, 4.141, 20.954], [-6.15, 6.798, 20.503], [-3.451, 5.462, 20.579], [-2.124, 1.394, 21.274], [-7.47, 4.063, 20.92], [-4.882, 2.759, 20.884], [-0.043, 2.114, 21.204], [-5.462, 4.814, 21.167], [-2.853, 3.468, 21.324], [2.589, 7.321, 21.307], [-2.87, 9.97, 21.219], [-0.253, 8.765, 21.314], [1.254, 4.722, 21.133], [-4.182, 7.421, 21.091], [-1.568, 6.17, 21.325]]}}], "notes_on_the_results": {"notes": ["in cells 2, 3 and 4 the two interfaces together are rich in the semiconductor's anions, as the search could choose among a face's endings and add atoms; a real contact with fewer to draw on could have another barrier", "at this strain the contact's ideal crystal is unstable, and distorts in the cell as it does in the bulk; the interface energy is rough, since a thin film needn't distort just as that bulk does, and each 0.03 eV an atom between them is worth about 0.3 J/m², or 53% of the interface energy", "the search could add or remove atoms at the chemical potentials given, as if from a reservoir, and the interface energy includes what that gained; had the two crystals been their only source, with pure elements left over, the same cells would give 1.33 J/m², or less if those elements reacted in turn", "the calculated gap is 0.2 to 0.4 eV narrower than the measured one"]}, "run_times": ["structure search with the learned potential PET-MAD, 7 runs (107 to 218 atoms): 490 to 1,234 s each on 16 vCPUs (AMD EPYC).", "r²SCAN relaxation in our DFT code, 3 runs (180 to 192 atoms): 768 to 1,420 s each on 16 vCPUs (AMD EPYC, Intel Xeon).", "r²SCAN single point in our DFT code (180 atoms): 1,770 s on 16 vCPUs (AMD EPYC).", "r²SCAN relaxation in our DFT code (218 atoms): 702 s on 60 vCPUs (Intel Xeon).", "r²SCAN single point in our DFT code, 3 runs (189 to 218 atoms): 193 to 432 s each on 60 vCPUs (AMD EPYC, Intel Xeon).", "r²SCAN single points of the bulk references in our DFT code (2 atoms): 4 s on 16 vCPUs (AMD EPYC).", "relaxation of the strained bulk contact with the learned potential PET-MAD, 4 runs (2 atoms): 14 to 15 s each on 4 vCPUs (AMD EPYC).", "relaxations of a shaken bulk supercell with the learned potential PET-MAD, 4 runs (64 to 96 atoms): 40 to 170 s each on 16 vCPUs (AMD EPYC, Intel Xeon).", "r²SCAN relaxation of a bulk supercell of the contact in our DFT code, 4 runs (64 to 96 atoms): 164 to 918 s each on 16 vCPUs (Intel Xeon).", "r²SCAN single point of a bulk supercell of the contact in our DFT code, 8 runs (64 to 96 atoms): 25 to 411 s each on 16 vCPUs (AMD EPYC, Intel Xeon)."]}